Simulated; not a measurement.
{"material": "amorphous Ge₁₃Sb₅Se₈₂", "nominal_atomic_percent": {"Ge": 13.0, "Sb": 5.0, "Se": 82.0}, "how_its_cells_were_made": "A learned potential (a NEP) cooled 6 melts of about 100 atoms (starting temperature 1200 K) at 0.7 K/ps, under 0.3 GPa, and another, PET-MAD, annealed them. VASP, in r²SCAN+rVV10 without spin, then relaxed each glass's atoms and volume at 0 K. The melts were cooled under a load, which was chosen to bring six trial glasses near their measured densities. So fast a quench leaves more disorder than a real glass has, and the composition may really crystallise or unmix.", "cell": "Number 5 of 6. One cell's values scatter about the glass's.", "atoms_in_the_cell": {"Ge": 13, "Sb": 4, "Se": 81}, "structure": {"method": "A learned potential's quench, last relaxed in r²SCAN+rVV10 by our DFT code.", "cubic_cell_side_angstrom": 14.563, "positions_angstrom": {"Ge": [[4.16, 1.76, 4.12], [10.28, 9.92, 12.39], [0.8, 8.91, 4.2], [10.67, 10.02, 6.33], [5.33, 13.32, 8.19], [14.54, 1.45, 9.06], [12.13, 3.7, 9.14], [8.3, 5.05, 2.01], [8.18, 1.5, 1.65], [10.53, 4.99, 12.15], [13.71, 1.74, 3.15], [4.33, 10.41, 8.0], [10.66, 7.11, 14.42]], "Sb": [[13.17, 4.83, 2.14], [2.22, 3.89, 5.8], [9.41, 12.9, 1.42], [5.89, 3.22, 7.07]], "Se": [[6.08, 2.58, 1.15], [10.88, 8.69, 10.44], [3.28, 12.62, 11.91], [9.65, 3.17, 2.51], [5.72, 6.2, 11.43], [12.98, 11.81, 4.65], [4.52, 0.53, 9.56], [7.02, 6.05, 9.44], [14.31, 12.82, 12.55], [2.87, 3.52, 3.26], [11.41, 9.37, 14.41], [8.12, 14.29, 3.23], [2.33, 9.68, 9.04], [4.34, 5.23, 6.58], [1.89, 2.92, 8.98], [0.91, 6.07, 2.03], [7.24, 8.19, 8.51], [13.31, 1.2, 7.02], [14.47, 7.74, 11.04], [7.66, 12.12, 5.97], [8.85, 0.25, 14.31], [12.43, 7.04, 5.3], [6.37, 11.21, 1.38], [8.75, 10.74, 7.57], [8.8, 12.79, 11.18], [12.39, 5.77, 13.43], [10.95, 7.72, 6.97], [4.14, 4.58, 10.75], [8.01, 6.26, 5.35], [5.53, 8.63, 6.91], [1.46, 11.22, 12.62], [3.79, 10.65, 3.73], [0.22, 8.32, 13.37], [0.93, 13.85, 9.24], [13.39, 3.67, 4.49], [0.58, 14.51, 3.74], [10.28, 5.02, 9.79], [10.07, 2.84, 12.98], [10.37, 10.27, 3.99], [13.65, 12.85, 10.28], [10.85, 12.22, 12.22], [7.46, 11.95, 12.92], [9.93, 6.83, 2.09], [3.3, 14.23, 13.52], [13.98, 2.64, 0.98], [6.95, 4.53, 0.1], [0.04, 7.61, 6.04], [2.38, 7.52, 13.62], [3.07, 1.45, 6.23], [1.48, 1.13, 12.89], [3.76, 12.35, 6.69], [3.15, 8.46, 4.32], [13.04, 2.19, 10.74], [2.57, 3.01, 13.75], [3.78, 9.06, 12.52], [4.21, 14.32, 2.83], [3.73, 8.23, 10.3], [6.64, 5.72, 3.56], [11.62, 0.66, 3.51], [7.65, 9.26, 1.81], [0.9, 4.89, 9.83], [5.82, 11.42, 9.55], [4.11, 10.62, 1.39], [4.48, 2.95, 12.38], [13.12, 9.44, 10.26], [0.69, 11.29, 4.25], [7.99, 1.82, 10.05], [7.93, 3.08, 12.06], [11.92, 13.45, 1.98], [8.27, 4.34, 6.75], [11.3, 2.41, 7.34], [14.44, 8.2, 2.11], [12.57, 11.3, 6.93], [8.08, 9.39, 4.11], [13.78, 5.21, 8.26], [2.03, 14.37, 1.9], [7.89, 9.65, 12.52], [8.9, 6.6, 12.91], [6.46, 0.21, 10.86], [7.34, 14.1, 7.15], [6.37, 2.31, 4.67]]}}, "density": {"method": "The volume that VASP's r²SCAN+rVV10 gave after the learned potential's quench.", "known_error": "It was about 4% under the measured density in 32 chalcogenide glasses and films.", "g_per_cm3": 4.21}, "thermal_conductivity": {"method": "Calculated by the harmonic theory of Allen and Feldman, in r²SCAN+rVV10 without spin, by our plane-wave PAW DFT code. That relaxed the cell's atoms again at its volume, to 0.003 eV/Å, and found its force constants by perturbation theory, at 300 eV and Γ. They were interpolated to 4×4×4 wavevectors, with the long-ranged forces of the Born charges. A mode's diffusivity sums its couplings to the others by the heat flux, and we gave that sum's delta function a Gaussian's standard deviation of 0.37 meV, which is four spacings of the lower half of the modes. The modes have Bose–Einstein statistics, and the structure is frozen at every temperature. Anharmonicity, the long free paths of sound waves, any electrons' heat and a film's interfaces are left out.", "known_error": "It usually reads low, and it failed its check on changes. For about 35 chalcogenide glasses and films at room temperature, it gave a median of about 0.75 of the measured value, and 0.6 to 1.15 for eight in ten. Most bulk selenides read about 0.7, as did Ge₂Sb₂Te₅, the best-measured film, while one laboratory's films and two Te-rich glasses mostly read high. It followed the changes among bulk Ge–Ga–Se glasses, but among like tellurides it did worse than assuming none. Other temperatures are unchecked, and many such glasses soften or crystallise below 600 K.", "at_300_k_w_per_m_k": 0.114, "along_x_y_and_z_at_300_k_w_per_m_k": [0.115, 0.135, 0.0926], "by_temperature_w_per_m_k": {"100 K": 0.104, "150 K": 0.11, "200 K": 0.112, "250 K": 0.113, "300 K": 0.114, "400 K": 0.115, "500 K": 0.115, "600 K": 0.115}}, "dielectric_response": {"method": "Perturbation theory in r²SCAN+rVV10 by our DFT code, on one shifted k-point, with the ions' part from the harmonic modes at Γ. One soft mode can dominate that part in a cell.", "known_error": "These weren't checked against measurements, and defect levels in a quenched cell's gap can inflate them. In 99 chalcogenide cells the electronic constant was a median 6% above that of a method in VASP, and the static one 9%.", "electronic_dielectric_constant": 6.58, "static_dielectric_constant": 8.28, "mean_born_charges_e": {"Ge": 2.29, "Sb": 2.15, "Se": -0.47}}, "run_times": ["r²SCAN+rVV10 relaxation, perturbation theory with a field and Allen–Feldman sums in our DFT code (98 atoms): 1,141 s on 16 vCPUs (AMD EPYC)."]}